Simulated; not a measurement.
{"formula": "TiRhSb", "space_group": "F-43m", "property": "Mössbauer parameters", "of": {"nucleus": "121Sb"}, "method": {"name": "r²SCAN", "program": "dft", "known_error": "In our tests its isomer shifts missed 16 measured ones by 0.5 mm/s on average, and its quadrupole couplings missed 83 measured ones of various elements, three of them Sb's, by 10% in the median."}, "notes": ["The parameters are for atoms at rest.", "The isomer shift is against InSb, from the density at the nucleus by a straight line that is fitted to measured shifts. In our tests that line put InSb itself at +0.47 mm/s, and not at zero. How well it ranks similar crystals hasn't been tested.", "The values leave out spin–orbit coupling."], "caution": "The crystal's structure or ground state is in some doubt; see the notes after the results.", "structure": {"cell": {"a": 6.105}, "sites": [["Ti", "4a", 0, 0, 0], ["Rh", "4c", 0.25, 0.25, 0.25], ["Sb", "4b", 0.5, 0.5, 0.5]], "relaxed_in": "r²SCAN", "starting_structure": "a calculated one from the Materials Cloud three-dimensional crystals database, as copied in the data set Massive Atomic Diversity"}, "values": {"sites": {"Sb": {"isomer_shift_mm_per_s": 2.62, "quadrupole_coupling_mm_per_s": 0}}}, "ground_state": {"method": "r²SCAN", "program": "dft", "energy_above_hull_meV_per_atom": 0, "magnetic_order": "none"}, "notes_on_the_results": {"notes": ["By Löwdin's projections, Sb's valence shell holds 1.54 s and 3.74 p electrons. These counts move charge from anions to cations, so they compare only between sites with like neighbours, and to about 0.03 electron. In a few test crystals an s electron was worth about −19 mm/s of shift, and a p electron +1.", "The remaining notes are on the crystal's structure and ground state.", "Without spin–orbit coupling, a narrow gap in r²SCAN of a compound of Sb, Te, Hg or Tl can be too wide as well as too narrow."]}, "run_times": {"this_property": ["r²SCAN single point with electric field gradients (3 atoms, 9×9×9 k-mesh): 5 s on 4 vCPUs (Intel Xeon).", "r²SCAN single point (3 atoms, 9×9×9 k-mesh): 5 s on 4 vCPUs (Intel Xeon).", "Together these used 40 vCPU-seconds."]}}